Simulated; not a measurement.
{"formula": "Sc8Rh2Al", "space_group": "Imm2", "property": "Bader charges", "method": {"name": "r²SCAN, with Bader's analysis of the density", "program": "our DFT code", "known_error": "In our tests on over 100 crystals, our DFT code's and VASP's mean charges of an element differed by 0.01 e in the median, and by about 0.3 e at most, in perchlorates, where our DFT code's match a calculation with all the electrons."}, "notes": ["Sites are numbered by element in the order of the structure's list, and are given only where an element's atoms differ by 0.05 e or more.", "A Bader charge is not an oxidation state: in a salt it's usually smaller, and in an alloy it also counts how the atoms share the space.", "Our own script averages the atoms' charges, and gives any maximum of the density on a bond between two like atoms of a non-metal or metalloid to those atoms.", "Electrons between the atoms, as in an electride, count as an atom's unless the density has a maximum there."], "structure": {"cell": {"a": 4.86, "b": 14.727, "c": 6.444}, "sites": [["Sc", "2a", 0, 0, 0], ["Sc", "2b", 0, 0.5, 0.2265], ["Sc", "4d", 0, 0.1679, 0.6398], ["Sc", "4d", 0, 0.2095, 0.1057], ["Sc", "4d", 0, 0.3909, 0.7862], ["Rh", "4d", 0, 0.3298, 0.4034], ["Al", "2a", 0, 0, 0.43]], "relaxed_in": "r²SCAN", "starting_structure": "a calculated one from the Alexandria database"}, "values": {"mean_charges_e": {"Sc": 1.26, "Rh": -3.65, "Al": -2.76}, "charges_of_unlike_sites_e": {"Sc1": 1.13, "Sc2": 1.31, "Sc3": 1.33, "Sc4": 1.25, "Sc5": 1.22}, "mean_basin_volumes_Å3": {"Sc": 13.9, "Rh": 40.2, "Al": 38.6}}, "ground_state": {"method": "r²SCAN", "program": "our DFT code", "energy_above_hull_meV_per_atom": 60, "magnetic_order": "none"}, "run_times": {"this_property": ["Our DFT code, r²SCAN single point with Bader charges (11 atoms, 432 k-points): 22 s on 16 vCPUs (AMD EPYC)."]}}